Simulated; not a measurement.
{"material": "AlN with Sc on 8.33% of the cation sites, as a (0001) film at 0% biaxial strain", "wanted": "its permittivity, stiffness and piezoelectric constants", "series": ["AlN with 4 X on cation sites, in a cell of 48 formula units, as a film at 0% strain: the element X changes", "AlN with n Sc on cation sites, in a cell of 48 formula units, as a film at 0% strain: the number n changes", "AlN with 4 Sc on cation sites, in a cell of 48 formula units, as a film: the strain changes"], "method": "Plane-wave PAW DFT in our DFT code, at 0 K, in a neutral periodic cell of 48 formula units, Al44Sc4N48, with a smooth cutoff centred at 570 eV (510 in HSE06). Structures were searched with the learned potential PET-MAD, and relaxed on the forces of r²SCAN+rVV10. The cations are in one fixed quasi-random arrangement. The film is a bulk cell with no surfaces, whose plane is held at this strain from the same composition's stress-free wurtzite phase (positive is tensile). Its height is free. Values in r²SCAN, PBEsol and LDA are each relaxed again in that functional, on its own lattice. Gaps are between the last filled and the first empty level on four k-points that include Γ, after a search for lower electronic states, and HSE06's are on the r²SCAN+rVV10 structures. Optical permittivities and Born charges are by perturbation theory, on k-points that our DFT code refines. The ions' harmonic response, the stiffness and the Berry phases are by finite differences on the k-point (¼, ¼, ¼).", "definitions": "Permittivities are relative and at fixed strain, stiffnesses are at fixed field, and piezoelectric constants are the proper ones. All are those of one domain, with no part from moving walls, hopping defects or a change of phase. Axis 3 is c, from a cation to the anion that it bonds along c, and the tensors are averaged about it. d33f = e33/C33 and e31f = e31 − e33·C13/C33 are a clamped film's, kt² = e33²/(e33² + ε₀·ε33·C33), and the sound speed is the longitudinal one at open circuit. Stiffnesses are the slopes of the stress in the strained state, and C13 is that of σ3. The effective polar frequency is that at which one vibration with all the Born charges' strength would give the ions' part of the permittivity. The shifts are means along axis 3, for a field or a strain along it, and linearity is tested only there. Coordinations are Hoppe's effective ones.", "known_errors": ["Mean errors of r²SCAN+rVV10 against measurements at room temperature, with marks that were set beforehand: undoped wurtzites' stiffness, 5% on 15 values (mark 10%); undoped wurtzites' piezoelectric constants, 17% on 6 values (mark 20%); undoped wurtzites' static permittivity, 8% on 5 values (mark 15%); AlScN's stiffness, 5% on 14 values (mark 10%) and 8% on 6 changes with doping (mark 50%); AlScN's piezoelectric constants e, 10% on 11 values (mark 20%) and 22% on 2 changes with doping (mark 50%); AlScN's piezoelectric constants d, 13% on 7 values (mark 30%); d33 in wurtzite alloys other than AlScN, 57% on 4 values (mark 30%), which misses; their gain in d33, 37% on 6 changes with doping (mark 50%); AlN alloys' coupling, 36% on 7 values (mark 30%) and 65% on 2 changes with doping (mark 50%), which misses; AlN alloys' sound speed, 6% on 5 values (mark 7%) and 20% on 3 changes with doping (mark 50%); AlN alloys' static permittivity, 19% on 8 values (mark 20%); wurtzites' optical permittivity, 12% on 11 values (mark 10%) and 37% on 5 changes with doping (mark 50%), which misses.", "For AlN and its alloys alone, the sizes were off by these amounts: static permittivity −35 to +15% (9 values); constants e −13 to +24% (14 values); constants d −22 to +28% (9 values); coupling −4 to +94% (7 values); stiffness −16 to +14% (19 values); optical permittivity −6 to −3% (3 values).", "Most alloys' measured values are films' or resonators', and laboratories differ by up to about half, so that error may not all be the method's. Strained films, GaN's piezoelectric constants and hosts other than AlN, GaN and ZnO weren't checked against measurements.", "Against denser k-meshes, in three alloys, the semilocal permittivities, stiffnesses and e33 moved by 0.2% at most, and the shears' e by under 2%.", "In 8 polar cells VASP, along our DFT code's patterns of shifts, differed on average by 12.6% in the ions' part of ε33, 1.2% in e33 and 0.3% in C33.", "In 12 nitride alloys, the standard deviation between two or three quasi-random arrangements was 0 to 8% in e33, 1 to 12% in d33f and 0 to 5% in ε33."], "phases": {"wurtzite": {"static_permittivity_33": {"r²SCAN+rVV10": 9.98, "r²SCAN": 10.01, "PBEsol": 10.67, "LDA": 10.41}, "static_permittivity_11": {"r²SCAN+rVV10": 8.18, "r²SCAN": 8.21, "PBEsol": 8.7, "LDA": 8.5}, "optical_permittivity_33": {"r²SCAN+rVV10": 4.6, "r²SCAN": 4.58, "PBEsol": 5.01, "LDA": 4.92}, "optical_permittivity_11": {"r²SCAN+rVV10": 4.39, "r²SCAN": 4.38, "PBEsol": 4.76, "LDA": 4.68}, "e33_C_per_m2": {"r²SCAN+rVV10": 1.75, "r²SCAN": 1.69, "PBEsol": 1.83, "LDA": 1.9}, "e31_C_per_m2": {"r²SCAN+rVV10": -0.64, "r²SCAN": -0.62, "PBEsol": -0.68, "LDA": -0.71}, "e15_C_per_m2": {"r²SCAN+rVV10": -0.3, "r²SCAN": -0.28, "PBEsol": -0.32, "LDA": -0.34}, "d33f_pm_per_V": {"r²SCAN+rVV10": 5.3, "r²SCAN": 5.12, "PBEsol": 6.04, "LDA": 6.05}, "e31f_C_per_m2": {"r²SCAN+rVV10": -1.27, "r²SCAN": -1.21, "PBEsol": -1.38, "LDA": -1.46}, "thickness_coupling_kt2_percent": {"r²SCAN+rVV10": 9.5, "r²SCAN": 8.9, "PBEsol": 10.4, "LDA": 11.1}, "C33_GPa": {"r²SCAN+rVV10": 330, "r²SCAN": 331, "PBEsol": 303, "LDA": 315}, "C11_GPa": {"r²SCAN+rVV10": 378, "r²SCAN": 377, "PBEsol": 352, "LDA": 368}, "C12_GPa": {"r²SCAN+rVV10": 144, "r²SCAN": 141, "PBEsol": 140, "LDA": 148}, "C13_GPa": {"r²SCAN+rVV10": 118, "r²SCAN": 115, "PBEsol": 117, "LDA": 124}, "C44_GPa": {"r²SCAN+rVV10": 116, "r²SCAN": 116, "PBEsol": 106, "LDA": 110}, "sound_speed_along_c_km_per_s": {"r²SCAN+rVV10": 10.5, "r²SCAN": 10.49, "PBEsol": 10.14, "LDA": 10.26}, "gap_eV": {"r²SCAN+rVV10": 4.67, "r²SCAN": 4.69, "PBEsol": 4.01, "LDA": 4.11, "HSE06": 5.48}, "lattice_constants_A": {"r²SCAN+rVV10": [3.142, 4.987], "r²SCAN": [3.145, 4.995], "PBEsol": [3.15, 4.992], "LDA": [3.125, 4.951]}, "what_explains_them_in_r²SCAN+rVV10": {"c_over_a": 1.587, "mean_u": 0.3842, "least_and_most_buckling_of_a_column_A": [0.48, 0.61], "volume_per_cation_site_A3": 21.31, "density_g_per_cm3": 3.31, "by_element": {"Al": {"coordination": 4.0, "bond_A": 1.894, "bader_charge_e": 2.5, "born_charge_11_33_e": [2.55, 2.71], "shift_against_N_pm_per_MV_per_cm": 0.22, "shift_against_N_pm_per_percent_of_strain": 0.93}, "Sc": {"coordination": 4.0, "bond_A": 2.055, "bader_charge_e": 1.89, "born_charge_11_33_e": [2.94, 3.16], "shift_against_N_pm_per_MV_per_cm": 0.36, "shift_against_N_pm_per_percent_of_strain": 2.56}, "N": {"coordination": 3.9, "bond_A": 1.902, "bader_charge_e": -2.45, "born_charge_11_33_e": [-2.59, -2.74]}}, "mean_stress_in_the_plane_GPa": 0.0, "effective_polar_frequency_11_33_per_cm": [661, 588], "ions'_part_of_the_permittivity_33": {"linear": 5.39, "between fields of ±1 MV/cm": 5.38}, "with_the_ions_clamped": {"e33_C_per_m2": -0.46, "C33_GPa": 442}, "ions'_part_of_e33_C_per_m2": {"linear": 2.21, "between strains of ±0.5%": 2.21}}}}, "changes": {"from": "AlN with Sc on 8.33% of the cation sites, stress-free", "the wurtzite phase's static permittivity along c": {"r²SCAN+rVV10": 0.0, "r²SCAN": 0.0, "PBEsol": 0.0, "LDA": 0.0, "methods_agree_on_the_sign": "too close to tell"}, "the wurtzite phase's e33, in C/m²": {"r²SCAN+rVV10": 0.0, "r²SCAN": 0.0, "PBEsol": 0.01, "LDA": 0.0, "methods_agree_on_the_sign": "too close to tell"}, "the wurtzite phase's d33 with its plane clamped, in pm/V": {"r²SCAN+rVV10": 0.0, "r²SCAN": 0.0, "PBEsol": 0.02, "LDA": 0.01, "methods_agree_on_the_sign": "too close to tell"}, "the wurtzite phase's thickness coupling kt², in %": {"r²SCAN+rVV10": 0.0, "r²SCAN": 0.0, "PBEsol": 0.0, "LDA": 0.0, "methods_agree_on_the_sign": "too close to tell"}, "the wurtzite phase's C33, in GPa": {"r²SCAN+rVV10": 0, "r²SCAN": 0, "PBEsol": 0, "LDA": 0, "methods_agree_on_the_sign": "too close to tell"}}, "r²SCAN+rVV10_structure_of_the_wurtzite_phase": {"cell_A": [[9.425, 0.0, 0.0], [0.0, 10.883, 0.0], [0.0, 0.0, 9.974]], "fractional_positions": {"Al": "0.9994 0.0014 0.0003; 0.1656 0.2501 0.9996; 0.0009 0.1666 0.2508; 0.1608 0.4153 0.2480; 0.9959 0.9997 0.5010; 0.1622 0.2511 0.5008; 0.9998 0.1670 0.7501; 0.1635 0.4176 0.7528; 0.9989 0.5005 0.0000; 0.1651 0.7497 0.0003; 0.0021 0.6669 0.2508; 0.1617 0.9157 0.2473; 0.9954 0.4988 0.5013; 0.1615 0.7523 0.5009; 0.0003 0.6661 0.7500; 0.1641 0.9167 0.7540; 0.3326 0.0001 0.0023; 0.5004 0.2479 0.0031; 0.3310 0.1702 0.2483; 0.5040 0.4109 0.2501; 0.5044 0.2462 0.4979; 0.3317 0.1632 0.7527; 0.3322 0.5008 0.0059; 0.4972 0.7518 0.9970; 0.3302 0.6736 0.2489; 0.5015 0.9187 0.2477; 0.5039 0.7522 0.5039; 0.3295 0.6699 0.7517; 0.5006 0.9173 0.7531; 0.6680 0.0001 0.0000; 0.8339 0.2492 0.0004; 0.6686 0.1647 0.2500; 0.8355 0.4124 0.2506; 0.6718 0.9984 0.5006; 0.8334 0.2490 0.5000; 0.6684 0.1623 0.7502; 0.8371 0.4159 0.7512; 0.6684 0.4968 0.0006; 0.8375 0.7523 0.9984; 0.8367 0.9196 0.2503; 0.6745 0.4997 0.5021; 0.8347 0.7506 0.5031; 0.6702 0.6692 0.7521; 0.8351 0.9172 0.7510", "Sc": "0.3325 0.9997 0.4928; 0.4997 0.4150 0.7461; 0.3303 0.5022 0.4862; 0.6670 0.6675 0.2438", "N": "0.0001 0.0032 0.1898; 0.1648 0.2506 0.1891; 0.9989 0.1647 0.4423; 0.1489 0.4109 0.4358; 0.0001 0.0011 0.6924; 0.1670 0.2505 0.6931; 0.0000 0.1670 0.9405; 0.1664 0.4172 0.9448; 0.9976 0.5011 0.1900; 0.1644 0.7499 0.1896; 0.9986 0.6643 0.4427; 0.1501 0.9123 0.4359; 0.9999 0.4997 0.6924; 0.1641 0.7525 0.6923; 0.0005 0.6659 0.9400; 0.1655 0.9166 0.9450; 0.3312 0.0017 0.1973; 0.5007 0.2457 0.1926; 0.3314 0.1815 0.4366; 0.5165 0.4106 0.4430; 0.3312 0.9971 0.7015; 0.5000 0.2338 0.6872; 0.3328 0.1668 0.9441; 0.4981 0.4159 0.9540; 0.3334 0.5009 0.2028; 0.4874 0.7577 0.1841; 0.3332 0.6856 0.4380; 0.5158 0.9122 0.4367; 0.3200 0.5072 0.6933; 0.5000 0.7503 0.6961; 0.3316 0.6664 0.9428; 0.5004 0.9186 0.9431; 0.6688 0.9997 0.1899; 0.8351 0.2474 0.1915; 0.6699 0.1631 0.4406; 0.8343 0.4143 0.4411; 0.6685 0.9970 0.6921; 0.8328 0.2494 0.6915; 0.6671 0.1666 0.9415; 0.8346 0.4151 0.9412; 0.6692 0.4864 0.1886; 0.8476 0.7578 0.1871; 0.6683 0.6659 0.4520; 0.8342 0.9154 0.4416; 0.6807 0.5061 0.6916; 0.8359 0.7522 0.6942; 0.6676 0.6667 0.9471; 0.8341 0.9181 0.9407"}}, "run_times": ["one phase's search with PET-MAD, and its r²SCAN+rVV10 relaxations in our DFT code (96 atoms): 147 s on 4 vCPUs (AMD EPYC).", "one phase's search with PET-MAD, and its r²SCAN+rVV10 relaxations in our DFT code (96 atoms): 113 s on 8 vCPUs (AMD EPYC).", "one phase's r²SCAN+rVV10 relaxations in our DFT code as a clamped film, with starts and steps from PET-MAD (96 atoms): 123 s on 4 vCPUs (AMD EPYC).", "r²SCAN+rVV10 relaxations and responses to fields and strains, for 1 phase, in our DFT code (96 atoms): 699 s on 8 vCPUs (AMD EPYC).", "the phases relaxed again in r²SCAN, in our DFT code, with steps from PET-MAD (96 atoms): 80 s on 4 vCPUs (AMD EPYC).", "r²SCAN relaxations and responses to fields and strains, for 1 phase, in our DFT code (96 atoms): 421 s on 8 vCPUs (AMD EPYC).", "the phases relaxed again in PBEsol, in our DFT code, with steps from PET-MAD (96 atoms): 52 s on 4 vCPUs (AMD EPYC).", "PBEsol relaxations and responses to fields and strains, for 1 phase, in our DFT code (96 atoms): 389 s on 8 vCPUs (AMD EPYC).", "the phases relaxed again in LDA, in our DFT code, with steps from PET-MAD (96 atoms): 45 s on 4 vCPUs (AMD EPYC).", "LDA relaxations and responses to fields and strains, for 1 phase, in our DFT code (96 atoms): 230 s on 8 vCPUs (AMD EPYC).", "HSE06 single points in our DFT code, with a search for lower electronic states (96 atoms): 10 s on one H200."]}